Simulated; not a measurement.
{"formula": "Cs2CrBr6", "space_group": "Fm-3m", "property": "Bader charges", "method": {"name": "r²SCAN+U+rVV10 (U = 1 eV on Cr), with Bader's analysis of the density", "program": "our DFT code", "known_error": "In our tests on over 100 crystals, our DFT code's and VASP's mean charges of an element differed by 0.01 e in the median, and by about 0.3 e at most, in perchlorates, where our DFT code's match a calculation with all the electrons."}, "notes": ["A Bader charge is not an oxidation state: in a salt it's usually smaller, and in an alloy it also counts how the atoms share the space.", "Our own script averages the atoms' charges, and gives any maximum of the density on a bond between two like atoms of a non-metal or metalloid to those atoms.", "Electrons between the atoms, as in an electride, count as an atom's unless the density has a maximum there.", "The remaining notes are on the crystal's structure and ground state.", "r²SCAN+U+rVV10 can choose the wrong magnetic order, or give one to a crystal that really has none."], "caution": "The crystal's structure or ground state is in some doubt; see the notes after the results.", "structure": {"cell": {"a": 10.549}, "sites": [["Cs", "8c", 0.25, 0.25, 0.25], ["Cr", "4a", 0, 0, 0], ["Br", "24e", 0.238, 0, 0]], "relaxed_in": "r²SCAN+U+rVV10 (U = 1 eV on Cr)", "starting_structure": "a calculated one from the Alexandria database"}, "values": {"mean_charges_e": {"Cs": 0.84, "Cr": 1.49, "Br": -0.53}, "mean_basin_volumes_Å3": {"Cs": 35.5, "Cr": 10.0, "Br": 35.4}}, "ground_state": {"method": "r²SCAN+U+rVV10", "program": "our DFT code", "energy_above_hull_meV_per_atom": 64, "magnetic_order": "antiferromagnetic", "kind_of_order_is_decided_in_this_method": false}, "notes_on_the_results": {"notes": ["The remaining notes are on the crystal's structure and ground state.", "The magnetic order is undecided, since the lowest states are too close to rank with confidence.", "The crystal comes out as a metal with its U, which suits insulators: a U favours moments, and an order of charges or orbitals that would open a gap can be missed."]}, "run_times": {"this_property": ["Our DFT code, r²SCAN+U+rVV10 single point with Bader charges (18 atoms, 256 k-points, spin-polarised): 66 s on 16 vCPUs (Intel Xeon)."]}}